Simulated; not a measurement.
{"formula": "K2NaVF6", "space_group": "R-3m", "property": "magnetic ground state among collinear orders", "method": {"name": "r²SCAN+U (U = 1 eV on V)", "program": "dft", "known_error": "On oxides and halides with a U in our tests, it told rightly whether a magnet has a net moment or is an antiferromagnet in 158 of 184, missed measured ordered moments by 0.3 μB on average, and gave an order to 10 of 11 that really have none. Its competing phases and elements may have used one too. Put on one zero, their energies agreed within 0.13 meV per atom in nine of ten, but about one magnetic run in fifty ended in another state."}, "notes": ["The moments are spins alone, and a site's is that within a sphere whose radius is about 0.4 of its atom's shortest bond.", "In our tests on five chlorides and bromides, the gap in r²SCAN with a U was up to 1.5 eV too narrow. We have tested no fluoride, whose gap may be several eV too narrow.", "With a U, an order of the d orbitals can distort a crystal far more than it really does."], "caution": "Some of these results are doubtful; see the notes after them.", "values": {"magnetic_order": "ferromagnetic", "kind_of_order_is_decided_in_this_method": false, "net_moment_μB_per_formula_unit": 2.0, "magnetisation_T": 0.16, "site_moments_μB": {"V": 1.53}, "list_of_orders": [{"order": "spins opposed in 2/3 of the V–V pairs at 5.85 Å and 1/3 at 5.88 Å", "energy_meV_per_magnetic_atom": 0.0}, {"order": "spins opposed in 2/3 of the V–V pairs at 5.85 Å and 2/3 at 5.88 Å", "energy_meV_per_magnetic_atom": 0.0}, {"order": "parallel spins", "energy_meV_per_magnetic_atom": 0}, {"order": "spins opposed in none of the V–V pairs at 5.85 Å and all at 5.88 Å", "energy_meV_per_magnetic_atom": 0.1}]}, "structure": {"cell": {"a": 5.854, "c": 14.425}, "sites": [["K", "6c", 0, 0, 0.2488], ["Na", "3a", 0, 0, 0], ["V", "3b", 0, 0, 0.5], ["F", "18h", 0.1559, 0.8441, 0.5778]], "relaxed_in": "r²SCAN+U (U = 1 eV on V)", "starting_structure": "a calculated one from the Materials Project"}, "ground_state": {"method": "r²SCAN+U", "program": "dft", "energy_above_hull_meV_per_atom": 0}, "notes_on_the_results": {"notes": ["By their coarse meshes of k-points, the list's energies can be several meV off.", "The lowest orders that were compared lie within 1 meV per magnetic atom of each other, so in this method the crystal would order only below about 10 K, if at all, unless other pairs of spins couple more strongly.", "The crystal's structure is within 0.1 Å of space group Fm-3m.", "The crystal's relaxation began in space group Fm-3m with 10 atoms in the primitive cell, and didn't keep that symmetry.", "The magnetic order is undecided, since the lowest states are too close to rank with confidence. One of them has opposed spins and no net moment, and the values are for another.", "This is the lowest state found from five collinear starts. The list's distances and energies, per V, are from rougher runs with fewer k-points, on the structure relaxed from parallel spins. With the full k-points, and relaxed only where that promised a gain, the best other state lies within 0.1 meV per V of it. The gap depends on the order: in r²SCAN+U and on the same k-points, another state, with opposed spins and no net moment, has a gap that is 0.08 eV wider. The list leaves out the state without moments, which lies at +2217.", "The electrons with a U may settle in several states, and this is the lowest that a search found in this cell. The orbitals with a U have less symmetry than the starting structure, and the atoms were free to follow. A run that starts from free atoms' orbitals, with high parallel spins, ends instead in a metal. Before DFT's relaxation, which may have begun from a structure that a learned potential had relaxed, that lies 56 meV per atom above the lowest state that a search of the orbitals finds."]}}